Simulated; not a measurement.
{"formula": "BaSrCl4", "space_group": "R-3m", "property": "orbital make-up of the electronic states", "method": {"name": "r²SCAN+rVV10, with Löwdin's projections of the states", "program": "our DFT code", "known_error": "In our tests on 61 crystals, our DFT code and VASP agreed within 0.05 eV on a centre and 1 point on a share nine times in ten, but another choice of orbitals often changes a share by 10 to 60% of itself, and typically moves a centre by 0.1 eV, or by 0.3 for an early metal's d and 0.7 for a metal's p."}, "notes": ["Our DFT code projects the states on free atoms' orbitals, made orthogonal by Löwdin's method, and our own script averages over energy, so counts and shares are approximate.", "A shell's centre is the mean energy of the middle 80% of its filled states, over all its element's atoms, and its marks are the means around their 10% and 90% points. Its count includes its share of the bonds, so a formally empty shell has one too.", "Energies are from the valence-band top, and states are counted down to −17 eV. A shell may have gaps between its marks, so its centre is a mean and needn't be a level. Weight in a distant band can pull a mark far out, and the centre too.", "The shares of the highest filled and the lowest empty state are means over any states that are degenerate with them. Those within 0.3 eV can differ, since a flatter band nearby can outweigh that state.", "The rest of the states lies in shells that aren't named, such as most elements' outer s, or in no orbital, as between the atoms. Most metals' empty p shells aren't projected on, so their neighbours' counts and shares take in part of that weight.", "The empty d shells of Ba and Sr are projected on for the shares, and not for the counts.", "The d shells of Ba and Sr are wide enough to take in part of the neighbours' states, so their weight in the filled states can be too high.", "These states are calculated without spin–orbit coupling, which would split Ba 5p.", "The remaining notes are on the crystal's structure and ground state.", "The gap of a halide in r²SCAN+rVV10 is typically 25 to 35% too narrow, by our tests."], "values": {"filled_shells": {"Ba 5p": {"electrons_per_atom": 6.0, "centre_eV": -10.37, "lower_mark_eV": -10.8, "upper_mark_eV": -10.1}, "Cl 3p": {"electrons_per_atom": 5.8, "centre_eV": -1.17, "lower_mark_eV": -2.0, "upper_mark_eV": -0.3}}, "shares_within_0.3_eV_of_the_valence_band_top_percent": {"Cl 3p": 97, "Sr 4d": 1, "Ba 5d": 1, "the rest": 1}, "shares_within_0.3_eV_of_the_conduction_band_bottom_percent": {"Ba 5d": 61, "Sr 4d": 15, "Cl 3p": 8, "the rest": 16}, "shares_of_the_highest_filled_state_percent": {"Cl 3p": 99, "the rest": 1}, "shares_of_the_lowest_empty_state_percent": {"Ba 5d": 57, "Sr 4d": 21, "Cl 3p": 7, "the rest": 15}}, "structure": {"cell": {"a": 5.043, "c": 24.612}, "sites": [["Ba", "3a", 0, 0, 0], ["Sr", "3b", 0, 0, 0.5], ["Cl", "6c", 0, 0, 0.1286], ["Cl", "6c", 0, 0, 0.3787]], "relaxed_in": "r²SCAN+rVV10", "starting_structure": "a calculated one from the Alexandria database"}, "ground_state": {"method": "r²SCAN+rVV10", "program": "our DFT code", "energy_above_hull_meV_per_atom": 22, "magnetic_order": "none"}, "notes_on_the_results": {"notes": ["The highest energy at which Ba 5p holds most of the states is −10.06 eV, and the next band begins 7.50 eV above that."]}, "run_times": {"this_property": ["Our DFT code, r²SCAN+rVV10 single point with density of states, 2 runs (6 atoms, 6×6×6 k-mesh, 13×13×13 k-mesh for the density of states): 8 to 41 s each on 16 vCPUs (Intel Xeon).", "Of these, the runs added for the analysis of the shells (methods run: r²SCAN+rVV10) used 2.1 vCPU-minutes.", "Of these, the runs added for the analysis of the band edges (methods run: r²SCAN+rVV10) used 11 vCPU-minutes.", "A calculation may also rest on runs that weren't added for it."]}}